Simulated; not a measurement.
{"series": "H beside C on the Si site of 4H-SiC in a stack of SiO₂ on the polar faces of 4H-SiC, by its depth at interface 1, the Si face, (0001), of 4H-SiC under SiO₂", "what_changes": "its depth, and with it the local bonds and strain, which differ from site to site", "about": "These values are gathered from the members' own records, and the series may have further members that aren't given here. A pair of members is compared in the methods that have both. The methods disagree on it if two put it in opposite orders, each by more than any stated margin, and it's otherwise too close to tell if one is within that margin. Signs are counted likewise. A percentage is null where the mean size is within the margin. Agreement between methods doesn't show that they're right.", "quantities": [{"quantity": "the binding energy against the free atoms or radicals, in eV, with the Fermi level at mid-gap in 4H-SiC", "methods_and_checks": ["Plane-wave PAW DFT, with waves that fade out about a cutoff of 510 eV and end at 561, the one k-point (¼, ¼, ¼) and 0.01 eV of Gaussian smearing. The meta-GGA r²SCAN and the screened hybrid HSE06 each relaxed all the atoms, at a fixed lattice. The learned potential PET-MAD proposed the forms. Each defect is in its lowest held charge, and a group such as OH is whole unless a note says otherwise. A layer's band edges are calculated apart, in the same functional on a k-mesh, and lined up by the potential at its inner atoms. They are the bulk material's, and lack a thin layer's confinement, though a monolayer's are those of the lone sheet. A crystal's have r²SCAN's shift from spin–orbit coupling, which nothing else has, and a glass's lie in the tails of its bands. Against 10 measured activation energies of H₂'s reaction with dangling bonds and of the H's loss, with zero-point terms, HSE06 was 0.35 eV off on average (16% of their size). That missed our marks, but beat predicting no change between like cases. The others' mean misses were: HISS 0.36 eV (17%), r²SCAN 0.39 eV (18%). At the Si and Ge of a channel, its barriers counted from H₂ in the gas were on average 0.33 eV too low (21%), and its energies to free an H atom 0.48 eV too high (18%). Some of the measured barriers count from H₂ dissolved in the oxide, which could move that first error by 0.1 eV (6%) either way. Those are all in Si, SiGe, SiC or SiO₂, and no other material's, passivant's or step's energy was checked. r²SCAN's anharmonic X–H stretches were on average 2.6% from 12 measured ones, some of them on free surfaces. That failed our check, as it did no better between like cases than predicting no change. Against 10 measured levels of dangling bonds at Si and SiC under SiO₂, HSE06 was 0.58 eV off on average (28% of the gap). That failed our check, as it did no better between like cases than predicting no change. On Si its +1/0 levels were on average 0.31 eV too low (28%), and its 0/−1 levels 0.13 eV too high (12%). On SiC those of a C adatom over a second-layer C, which may not be the measured centre, were 2.01 eV too high (62%). On the hollow site, which was tried afterwards, its +1/0 level was 0.43 eV too low (13%), and its 0/−1 level 0.92 eV too high (28%). Against 46 measured levels of main-group defects in bulk crystals, placed in the middle of such stacks' channels, HSE06 gave a value for 43, and was 0.13 eV off on average (7% of the gap). That missed our marks, but beat predicting no change between like cases. Against 24 measured levels of transition metals placed likewise, HSE06 was 0.18 eV off on average (13% of the gap). That passed our check. Against 9 measured levels in insulators, which are less surely assigned, HSE06 gave a value for 7, and was 0.54 eV off on average (8% of the insulator's calculated gap), mostly too low. That missed our marks, but beat predicting no change between like cases. Against 36 measured valence offsets at insulators, HSE06 was 0.73 eV off on average (36% of their size), mostly too low. That missed our marks, but beat predicting no change between like cases. HSE06's isotropic hyperfine couplings were a median of 22% from 9 measured ones. That missed our marks, but beat predicting no change between like cases. For SiO₂ on the polar faces of 4H-SiC, the HSE06 barrier for holes from 4H-SiC into amorphous SiO₂, at its (0001) face, is 0.64 eV (23%) under the median of 4 laboratories' measurements, which span 1.1 eV. For SiO₂ on the polar faces of 4H-SiC, the HSE06 barrier for electrons from the valence edge of 4H-SiC into amorphous SiO₂, at its (0001) face, is 0.72 eV (12%) under one laboratory's measurement."], "members": [{"member": "at a depth of 0.8 Å (Si177, which was bonded to three C and one O)", "note": "In HSE06's charge +3, +2, +1 and 0 the passivant isn't bonded to C283, as it is in the rest. A level between the two sorts moves the passivant, which may have a barrier. Bare: In HSE06 these atoms have left their sites in the clean stack, by up to 3.2 Å: in charge +2 and +1, C164 and O222. The energies and levels of such a charge include that rearrangement. With the passivant: In HSE06 these atoms have left their sites in the clean stack, by up to 3.2 Å: in charge +3 and +2, C164 and O222. The energies and levels of such a charge include that rearrangement. With the passivant: In charge +1 the atoms ended in different forms in HSE06 and r²SCAN, so part of their difference is one of structure.", "HSE06": 2.48, "HISS": 2.72, "r²SCAN": 2.7}, {"member": "at a depth of 3.2 Å (Si146, which was bonded to four C)", "note": "In HSE06's charge +1 and 0 the passivant isn't bonded to C283, as it is in the rest. A level between the two sorts moves the passivant, which may have a barrier.", "HSE06": 2.09, "HISS": 2.18, "r²SCAN": 2.3}, {"member": "at a depth of 5.8 Å (Si119, which was bonded to four C)", "note": "In HSE06's charge +1 and 0 the passivant isn't bonded to C283, as it is in the rest. A level between the two sorts moves the passivant, which may have a barrier.", "HSE06": 1.89, "HISS": 2.05, "r²SCAN": 2.04}], "agreement": {"margin": 0.05, "all methods": {"on_each_member's_sign": {"agree": 3, "disagree": 0}, "on_each_pair's_order": {"agree": 3, "disagree": 0}}, "HISS against HSE06": {"on_each_member's_sign": {"agree": 3, "disagree": 0}, "on_each_pair's_order": {"agree": 3, "disagree": 0}, "mean_difference": 0.163, "mean_absolute_difference_as_percent_of_the_mean_size": 7.6, "mean_absolute_difference_in_changes_between_members_as_percent_of_their_mean_size": 25.4}, "r²SCAN against HSE06": {"on_each_member's_sign": {"agree": 3, "disagree": 0}, "on_each_pair's_order": {"agree": 3, "disagree": 0}, "mean_difference": 0.193, "mean_absolute_difference_as_percent_of_the_mean_size": 9.0, "mean_absolute_difference_in_changes_between_members_as_percent_of_their_mean_size": 11.9}}}, {"quantity": "the energy that passivation takes up, in eV, with atoms exchanged with their elements and the Fermi level at mid-gap in 4H-SiC", "methods_and_checks": ["Plane-wave PAW DFT, with waves that fade out about a cutoff of 510 eV and end at 561, the one k-point (¼, ¼, ¼) and 0.01 eV of Gaussian smearing. The meta-GGA r²SCAN and the screened hybrid HSE06 each relaxed all the atoms, at a fixed lattice. The learned potential PET-MAD proposed the forms. Each defect is in its lowest held charge, and a group such as OH is whole unless a note says otherwise. A layer's band edges are calculated apart, in the same functional on a k-mesh, and lined up by the potential at its inner atoms. They are the bulk material's, and lack a thin layer's confinement, though a monolayer's are those of the lone sheet. A crystal's have r²SCAN's shift from spin–orbit coupling, which nothing else has, and a glass's lie in the tails of its bands. Against 10 measured activation energies of H₂'s reaction with dangling bonds and of the H's loss, with zero-point terms, HSE06 was 0.35 eV off on average (16% of their size). That missed our marks, but beat predicting no change between like cases. The others' mean misses were: HISS 0.36 eV (17%), r²SCAN 0.39 eV (18%). At the Si and Ge of a channel, its barriers counted from H₂ in the gas were on average 0.33 eV too low (21%), and its energies to free an H atom 0.48 eV too high (18%). Some of the measured barriers count from H₂ dissolved in the oxide, which could move that first error by 0.1 eV (6%) either way. Those are all in Si, SiGe, SiC or SiO₂, and no other material's, passivant's or step's energy was checked. r²SCAN's anharmonic X–H stretches were on average 2.6% from 12 measured ones, some of them on free surfaces. That failed our check, as it did no better between like cases than predicting no change. Against 10 measured levels of dangling bonds at Si and SiC under SiO₂, HSE06 was 0.58 eV off on average (28% of the gap). That failed our check, as it did no better between like cases than predicting no change. On Si its +1/0 levels were on average 0.31 eV too low (28%), and its 0/−1 levels 0.13 eV too high (12%). On SiC those of a C adatom over a second-layer C, which may not be the measured centre, were 2.01 eV too high (62%). On the hollow site, which was tried afterwards, its +1/0 level was 0.43 eV too low (13%), and its 0/−1 level 0.92 eV too high (28%). Against 46 measured levels of main-group defects in bulk crystals, placed in the middle of such stacks' channels, HSE06 gave a value for 43, and was 0.13 eV off on average (7% of the gap). That missed our marks, but beat predicting no change between like cases. Against 24 measured levels of transition metals placed likewise, HSE06 was 0.18 eV off on average (13% of the gap). That passed our check. Against 9 measured levels in insulators, which are less surely assigned, HSE06 gave a value for 7, and was 0.54 eV off on average (8% of the insulator's calculated gap), mostly too low. That missed our marks, but beat predicting no change between like cases. Against 36 measured valence offsets at insulators, HSE06 was 0.73 eV off on average (36% of their size), mostly too low. That missed our marks, but beat predicting no change between like cases. HSE06's isotropic hyperfine couplings were a median of 22% from 9 measured ones. That missed our marks, but beat predicting no change between like cases. For SiO₂ on the polar faces of 4H-SiC, the HSE06 barrier for holes from 4H-SiC into amorphous SiO₂, at its (0001) face, is 0.64 eV (23%) under the median of 4 laboratories' measurements, which span 1.1 eV. For SiO₂ on the polar faces of 4H-SiC, the HSE06 barrier for electrons from the valence edge of 4H-SiC into amorphous SiO₂, at its (0001) face, is 0.72 eV (12%) under one laboratory's measurement."], "members": [{"member": "at a depth of 0.8 Å (Si177, which was bonded to three C and one O)", "note": "In HSE06's charge +3, +2, +1 and 0 the passivant isn't bonded to C283, as it is in the rest. A level between the two sorts moves the passivant, which may have a barrier. Bare: In HSE06 these atoms have left their sites in the clean stack, by up to 3.2 Å: in charge +2 and +1, C164 and O222. The energies and levels of such a charge include that rearrangement. With the passivant: In HSE06 these atoms have left their sites in the clean stack, by up to 3.2 Å: in charge +3 and +2, C164 and O222. The energies and levels of such a charge include that rearrangement. With the passivant: In charge +1 the atoms ended in different forms in HSE06 and r²SCAN, so part of their difference is one of structure.", "HSE06": -0.21, "HISS": -0.45, "r²SCAN": -0.37}, {"member": "at a depth of 3.2 Å (Si146, which was bonded to four C)", "note": "In HSE06's charge +1 and 0 the passivant isn't bonded to C283, as it is in the rest. A level between the two sorts moves the passivant, which may have a barrier.", "HSE06": 0.17, "HISS": 0.08, "r²SCAN": 0.03}, {"member": "at a depth of 5.8 Å (Si119, which was bonded to four C)", "note": "In HSE06's charge +1 and 0 the passivant isn't bonded to C283, as it is in the rest. A level between the two sorts moves the passivant, which may have a barrier.", "HSE06": 0.38, "HISS": 0.21, "r²SCAN": 0.3}], "agreement": {"margin": 0.05, "all methods": {"on_each_member's_sign": {"agree": 2, "disagree": 0, "too_close_to_tell": 1}, "on_each_pair's_order": {"agree": 3, "disagree": 0}}, "HISS against HSE06": {"on_each_member's_sign": {"agree": 3, "disagree": 0}, "on_each_pair's_order": {"agree": 3, "disagree": 0}, "mean_difference": -0.167, "mean_absolute_difference_as_percent_of_the_mean_size": 65.8, "mean_absolute_difference_in_changes_between_members_as_percent_of_their_mean_size": 25.4}, "r²SCAN against HSE06": {"on_each_member's_sign": {"agree": 2, "disagree": 0, "too_close_to_tell": 1}, "on_each_pair's_order": {"agree": 3, "disagree": 0}, "mean_difference": -0.127, "mean_absolute_difference_as_percent_of_the_mean_size": 50.0, "mean_absolute_difference_in_changes_between_members_as_percent_of_their_mean_size": 13.6}}}, {"quantity": "the level +1/0 with the passivant, in eV over the valence edge of 4H-SiC", "methods_and_checks": ["Plane-wave PAW DFT, with waves that fade out about a cutoff of 510 eV and end at 561, the one k-point (¼, ¼, ¼) and 0.01 eV of Gaussian smearing. The meta-GGA r²SCAN and the screened hybrid HSE06 each relaxed all the atoms, at a fixed lattice. The learned potential PET-MAD proposed the forms. Each defect is in its lowest held charge, and a group such as OH is whole unless a note says otherwise. A layer's band edges are calculated apart, in the same functional on a k-mesh, and lined up by the potential at its inner atoms. They are the bulk material's, and lack a thin layer's confinement, though a monolayer's are those of the lone sheet. A crystal's have r²SCAN's shift from spin–orbit coupling, which nothing else has, and a glass's lie in the tails of its bands. Against 10 measured activation energies of H₂'s reaction with dangling bonds and of the H's loss, with zero-point terms, HSE06 was 0.35 eV off on average (16% of their size). That missed our marks, but beat predicting no change between like cases. The others' mean misses were: HISS 0.36 eV (17%), r²SCAN 0.39 eV (18%). At the Si and Ge of a channel, its barriers counted from H₂ in the gas were on average 0.33 eV too low (21%), and its energies to free an H atom 0.48 eV too high (18%). Some of the measured barriers count from H₂ dissolved in the oxide, which could move that first error by 0.1 eV (6%) either way. Those are all in Si, SiGe, SiC or SiO₂, and no other material's, passivant's or step's energy was checked. r²SCAN's anharmonic X–H stretches were on average 2.6% from 12 measured ones, some of them on free surfaces. That failed our check, as it did no better between like cases than predicting no change. Against 10 measured levels of dangling bonds at Si and SiC under SiO₂, HSE06 was 0.58 eV off on average (28% of the gap). That failed our check, as it did no better between like cases than predicting no change. On Si its +1/0 levels were on average 0.31 eV too low (28%), and its 0/−1 levels 0.13 eV too high (12%). On SiC those of a C adatom over a second-layer C, which may not be the measured centre, were 2.01 eV too high (62%). On the hollow site, which was tried afterwards, its +1/0 level was 0.43 eV too low (13%), and its 0/−1 level 0.92 eV too high (28%). Against 46 measured levels of main-group defects in bulk crystals, placed in the middle of such stacks' channels, HSE06 gave a value for 43, and was 0.13 eV off on average (7% of the gap). That missed our marks, but beat predicting no change between like cases. Against 24 measured levels of transition metals placed likewise, HSE06 was 0.18 eV off on average (13% of the gap). That passed our check. Against 9 measured levels in insulators, which are less surely assigned, HSE06 gave a value for 7, and was 0.54 eV off on average (8% of the insulator's calculated gap), mostly too low. That missed our marks, but beat predicting no change between like cases. Against 36 measured valence offsets at insulators, HSE06 was 0.73 eV off on average (36% of their size), mostly too low. That missed our marks, but beat predicting no change between like cases. HSE06's isotropic hyperfine couplings were a median of 22% from 9 measured ones. That missed our marks, but beat predicting no change between like cases. For SiO₂ on the polar faces of 4H-SiC, the HSE06 barrier for holes from 4H-SiC into amorphous SiO₂, at its (0001) face, is 0.64 eV (23%) under the median of 4 laboratories' measurements, which span 1.1 eV. For SiO₂ on the polar faces of 4H-SiC, the HSE06 barrier for electrons from the valence edge of 4H-SiC into amorphous SiO₂, at its (0001) face, is 0.72 eV (12%) under one laboratory's measurement."], "members": [{"member": "at a depth of 0.8 Å (Si177, which was bonded to three C and one O)", "note": "In HSE06's charge +3, +2, +1 and 0 the passivant isn't bonded to C283, as it is in the rest. A level between the two sorts moves the passivant, which may have a barrier. Bare: In HSE06 these atoms have left their sites in the clean stack, by up to 3.2 Å: in charge +2 and +1, C164 and O222. The energies and levels of such a charge include that rearrangement. With the passivant: In HSE06 these atoms have left their sites in the clean stack, by up to 3.2 Å: in charge +3 and +2, C164 and O222. The energies and levels of such a charge include that rearrangement. With the passivant: In charge +1 the atoms ended in different forms in HSE06 and r²SCAN, so part of their difference is one of structure.", "HSE06": 1.5, "HISS": 1.77, "TASK": 0.99, "r²SCAN": 0.97}, {"member": "at a depth of 3.2 Å (Si146, which was bonded to four C)", "note": "In HSE06's charge +1 and 0 the passivant isn't bonded to C283, as it is in the rest. A level between the two sorts moves the passivant, which may have a barrier.", "HSE06": 1.51, "HISS": 1.72, "TASK": 1.23, "r²SCAN": 1.1}, {"member": "at a depth of 5.8 Å (Si119, which was bonded to four C)", "note": "In HSE06's charge +1 and 0 the passivant isn't bonded to C283, as it is in the rest. A level between the two sorts moves the passivant, which may have a barrier.", "HSE06": 1.5, "HISS": 1.71, "TASK": 1.28, "r²SCAN": 1.12}], "agreement": {"margin": 0.05, "HISS against HSE06": {"on_each_member's_sign": {"agree": 3, "disagree": 0}, "on_each_pair's_order": {"agree": 0, "disagree": 0, "too_close_to_tell": 3}, "mean_difference": 0.23, "mean_absolute_difference_as_percent_of_the_mean_size": 15.3, "mean_absolute_difference_in_changes_between_members_as_percent_of_their_mean_size": null}, "TASK against HSE06": {"on_each_member's_sign": {"agree": 3, "disagree": 0}, "on_each_pair's_order": {"agree": 0, "disagree": 0, "too_close_to_tell": 3}, "mean_difference": -0.337, "mean_absolute_difference_as_percent_of_the_mean_size": 22.4, "mean_absolute_difference_in_changes_between_members_as_percent_of_their_mean_size": null}, "r²SCAN against HSE06": {"on_each_member's_sign": {"agree": 3, "disagree": 0}, "on_each_pair's_order": {"agree": 0, "disagree": 0, "too_close_to_tell": 3}, "mean_difference": -0.44, "mean_absolute_difference_as_percent_of_the_mean_size": 29.3, "mean_absolute_difference_in_changes_between_members_as_percent_of_their_mean_size": null}}}, {"quantity": "the level 0/−1 with the passivant, in eV over the valence edge of 4H-SiC", "methods_and_checks": ["Plane-wave PAW DFT, with waves that fade out about a cutoff of 510 eV and end at 561, the one k-point (¼, ¼, ¼) and 0.01 eV of Gaussian smearing. The meta-GGA r²SCAN and the screened hybrid HSE06 each relaxed all the atoms, at a fixed lattice. The learned potential PET-MAD proposed the forms. Each defect is in its lowest held charge, and a group such as OH is whole unless a note says otherwise. A layer's band edges are calculated apart, in the same functional on a k-mesh, and lined up by the potential at its inner atoms. They are the bulk material's, and lack a thin layer's confinement, though a monolayer's are those of the lone sheet. A crystal's have r²SCAN's shift from spin–orbit coupling, which nothing else has, and a glass's lie in the tails of its bands. Against 10 measured activation energies of H₂'s reaction with dangling bonds and of the H's loss, with zero-point terms, HSE06 was 0.35 eV off on average (16% of their size). That missed our marks, but beat predicting no change between like cases. The others' mean misses were: HISS 0.36 eV (17%), r²SCAN 0.39 eV (18%). At the Si and Ge of a channel, its barriers counted from H₂ in the gas were on average 0.33 eV too low (21%), and its energies to free an H atom 0.48 eV too high (18%). Some of the measured barriers count from H₂ dissolved in the oxide, which could move that first error by 0.1 eV (6%) either way. Those are all in Si, SiGe, SiC or SiO₂, and no other material's, passivant's or step's energy was checked. r²SCAN's anharmonic X–H stretches were on average 2.6% from 12 measured ones, some of them on free surfaces. That failed our check, as it did no better between like cases than predicting no change. Against 10 measured levels of dangling bonds at Si and SiC under SiO₂, HSE06 was 0.58 eV off on average (28% of the gap). That failed our check, as it did no better between like cases than predicting no change. On Si its +1/0 levels were on average 0.31 eV too low (28%), and its 0/−1 levels 0.13 eV too high (12%). On SiC those of a C adatom over a second-layer C, which may not be the measured centre, were 2.01 eV too high (62%). On the hollow site, which was tried afterwards, its +1/0 level was 0.43 eV too low (13%), and its 0/−1 level 0.92 eV too high (28%). Against 46 measured levels of main-group defects in bulk crystals, placed in the middle of such stacks' channels, HSE06 gave a value for 43, and was 0.13 eV off on average (7% of the gap). That missed our marks, but beat predicting no change between like cases. Against 24 measured levels of transition metals placed likewise, HSE06 was 0.18 eV off on average (13% of the gap). That passed our check. Against 9 measured levels in insulators, which are less surely assigned, HSE06 gave a value for 7, and was 0.54 eV off on average (8% of the insulator's calculated gap), mostly too low. That missed our marks, but beat predicting no change between like cases. Against 36 measured valence offsets at insulators, HSE06 was 0.73 eV off on average (36% of their size), mostly too low. That missed our marks, but beat predicting no change between like cases. HSE06's isotropic hyperfine couplings were a median of 22% from 9 measured ones. That missed our marks, but beat predicting no change between like cases. For SiO₂ on the polar faces of 4H-SiC, the HSE06 barrier for holes from 4H-SiC into amorphous SiO₂, at its (0001) face, is 0.64 eV (23%) under the median of 4 laboratories' measurements, which span 1.1 eV. For SiO₂ on the polar faces of 4H-SiC, the HSE06 barrier for electrons from the valence edge of 4H-SiC into amorphous SiO₂, at its (0001) face, is 0.72 eV (12%) under one laboratory's measurement."], "members": [{"member": "at a depth of 0.8 Å (Si177, which was bonded to three C and one O)", "note": "In HSE06's charge +3, +2, +1 and 0 the passivant isn't bonded to C283, as it is in the rest. A level between the two sorts moves the passivant, which may have a barrier. Bare: In HSE06 these atoms have left their sites in the clean stack, by up to 3.2 Å: in charge +2 and +1, C164 and O222. The energies and levels of such a charge include that rearrangement. With the passivant: In HSE06 these atoms have left their sites in the clean stack, by up to 3.2 Å: in charge +3 and +2, C164 and O222. The energies and levels of such a charge include that rearrangement. With the passivant: In charge +1 the atoms ended in different forms in HSE06 and r²SCAN, so part of their difference is one of structure.", "HSE06": 1.71, "HISS": 2.28, "TASK": 1.33, "r²SCAN": 1.31}, {"member": "at a depth of 3.2 Å (Si146, which was bonded to four C)", "note": "In HSE06's charge +1 and 0 the passivant isn't bonded to C283, as it is in the rest. A level between the two sorts moves the passivant, which may have a barrier.", "HSE06": 2.2, "HISS": 2.6, "TASK": 1.96, "r²SCAN": 1.82}, {"member": "at a depth of 5.8 Å (Si119, which was bonded to four C)", "note": "In HSE06's charge +1 and 0 the passivant isn't bonded to C283, as it is in the rest. A level between the two sorts moves the passivant, which may have a barrier.", "HSE06": 2.75, "HISS": 3.17, "TASK": 2.53, "r²SCAN": 2.39}], "agreement": {"margin": 0.05, "HISS against HSE06": {"on_each_member's_sign": {"agree": 3, "disagree": 0}, "on_each_pair's_order": {"agree": 3, "disagree": 0}, "mean_difference": 0.463, "mean_absolute_difference_as_percent_of_the_mean_size": 20.9, "mean_absolute_difference_in_changes_between_members_as_percent_of_their_mean_size": 16.3}, "TASK against HSE06": {"on_each_member's_sign": {"agree": 3, "disagree": 0}, "on_each_pair's_order": {"agree": 3, "disagree": 0}, "mean_difference": -0.28, "mean_absolute_difference_as_percent_of_the_mean_size": 12.6, "mean_absolute_difference_in_changes_between_members_as_percent_of_their_mean_size": 15.4}, "r²SCAN against HSE06": {"on_each_member's_sign": {"agree": 3, "disagree": 0}, "on_each_pair's_order": {"agree": 3, "disagree": 0}, "mean_difference": -0.38, "mean_absolute_difference_as_percent_of_the_mean_size": 17.1, "mean_absolute_difference_in_changes_between_members_as_percent_of_their_mean_size": 3.8}}}]}